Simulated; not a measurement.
{"formula": "KAgPaSe3", "space_group": "Cmcm", "property": "effective masses", "method": {"name": "r²SCAN+rVV10 without spin–orbit coupling or phonons, as the bare bands' conductivity masses, averaged over each edge's carriers at 300 K", "program": "The DFT code and BoltzTraP2 26.3.1"}, "notes": ["A carrier's mass is the harmonic mean over directions.", "The distance to the next band is the least at one k-point, among the states within 0.1 eV of the edge.", "The masses are averaged over magnetic domains.", "Spin–orbit coupling splits a degenerate valence top, and can make the holes' density-of-states mass lighter.", "The moments are held in their order, which a real crystal may have lost at 300 K. Another order, even of nearly the same energy, can halve or double a heavy mass.", "Values are capped at 50 mₑ. A heavier mass is only rough, and the interpolation's noise can make it far too light.", "In reality an actinide's 5f bands are much changed by spin–orbit coupling and by correlation, which are left out, so the figures for any edge that is made of them are only a rough guide.", "The remaining notes are on the crystal's structure and ground state.", "Few compounds of Pa have been made, so a missing competing phase is likelier than usual.", "A partly filled 5f shell has several states in r²SCAN, and a calculation can end in one that is up to 0.1 eV per atom above the lowest, with another gap and another ranking of the magnetic orders.", "r²SCAN puts the filled 5f levels of protactinium too high and the empty ones too low, so the real gap may be much wider than r²SCAN's.", "With spin–orbit coupling a gap in r²SCAN+rVV10 is usually too narrow, so it needn't be nearer the real one than the gap without.", "r²SCAN+rVV10 can choose the wrong magnetic order, or give one to a crystal that really has none."], "caution": "Some of these results are doubtful; see the notes after them.", "structure": {"cell": {"a": 4.253, "b": 14.269, "c": 10.902}, "sites": [["K", "4c", 0, 0.2525, 0.25], ["Ag", "4c", 0, 0.5398, 0.25], ["Pa", "4a", 0, 0, 0], ["Se", "4c", 0, 0.9284, 0.25], ["Se", "8f", 0, 0.3669, 0.5455]], "relaxed_in": "r²SCAN+rVV10", "starting_structure": "a calculated one from the Open Quantum Materials Database"}, "values": {"electron_mass_mₑ": 6.0, "electron_masses_by_direction_mₑ": {"along a": 2.9, "along b": 11, "along c": 14}, "electron_density_of_states_mass_mₑ": 8.2, "effective_density_of_conduction_states_at_300_K_per_cm3": 5.9e+20, "distance_to_the_next_conduction_band_of_its_spin_eV": 0.0, "hole_mass_mₑ": "over 50", "hole_masses_by_direction_mₑ": {"along a": "over 50", "along c": "over 50", "along b": "over 50"}, "hole_density_of_states_mass_mₑ": 27, "effective_density_of_valence_states_at_300_K_per_cm3": 3.5e+21, "distance_to_the_next_valence_band_of_its_spin_eV": 0.0}, "ground_state": {"method": "r²SCAN+rVV10", "program": "dft", "energy_above_hull_meV_per_atom": 0, "magnetic_order": "antiferromagnetic"}, "notes_on_the_results": {"notes": ["Holes: 56 mₑ along a, 160 along c and 1300 along b, with a harmonic mean of 120. Their density-of-states mass, with all bands and valleys, is 27.0 mₑ. Two bands of one spin meet at the edge, to within 5 meV.", "HSE06 puts a band edge in another valley, so the masses may differ from these.", "The gap of these bands, 0.83 eV, is well under HSE06's, 2.40, so their edges may be other states than the real ones, or have other shapes.", "The magnetic cell is twice as large as the crystal's primitive cell. That folds the bands, so the next band can be the same one, brought from another wavevector.", "The remaining notes are on the crystal's structure and ground state.", "The ground state's moments on protactinium are the spins alone, without the orbital moments that spin–orbit coupling brings. The real moments on protactinium, and their order, may be quite different, or they may vanish.", "The ground state's band edges weren't searched for again with spin–orbit coupling, so its gap with that may be too wide."], "on_the_method": {"known_error": "We have no test on magnets or on bands as narrow as its electrons' and holes', whose masses depend strongly on the functional, and whose real carriers often hop as small polarons."}}, "run_times": {"this_property": ["r²SCAN+rVV10 single point with band energies, 6 runs (24 atoms, 60 k-points, spin-polarised): from 72 s (bands at 32 k-points) to 5.8 min (bands at 214 k-points) on 16 vCPUs (Intel Xeon), summing to 21 min.", "BoltzTraP2, band interpolation and Boltzmann transport (24 atoms, 22 bands, 291 irreducible k-points): 5 s on 4 vCPUs (AMD EPYC).", "Together these used 5.6 vCPU-hours."]}}